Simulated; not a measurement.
{"property": "capture of carriers at a defect's level", "host": "α-Al₂O₃", "formula": "Al2O3", "space_group": "R-3c", "defect": "C on a site of Al next to Zn on a site of Al", "symbol": "C_Al–Zn_Al", "level": "(+1/0)", "method": "Every value is calculated by DFT, and not measured, in our plane-wave PAW DFT code. Each is under its method's name: the screened hybrid HSE06; DD-r²SCAN, which is r²SCAN with a share of 1/ε∞ = 0.322 of unscreened exact exchange; the middle-range hybrid HISS; or plain r²SCAN, whose gap is too narrow. The cell has 190 sites, on r²SCAN's lattice, with one mean-value k-point and smooth cutoffs centred on 510 eV (HSE06 and HISS) and 540 eV (DD-r²SCAN and r²SCAN). Each charge's start came from a search of many sites, shapes and spins in r²SCAN and HSE06, on an earlier build. HSE06 relaxed those starts. To find two states that a downhill path joins, one charge's structure is then given the other charge and relaxed. Each method relaxed both states at those spins, and followed each along the line through the minima, with closed shells kept unpolarised. Lower electronic states were searched for at both minima's structures, and not at the other points. The points take a looser SCF tolerance than the default, which moved a test's energy by under 0.2 meV. Where the carrier leaves its orbital on the defect, the difference of the two curves is extended as a straight line. Levels have Kumagai and Oba's correction (Phys. Rev. B 89, 195205), and count from that method's own band edges. The ions beyond the cell are added, as a second vibration that a point charge displaces, to the relaxation energies, Huang–Rhys factors, light, barriers and cross-sections. Cross-sections follow Alkauskas, Yan and Van de Walle (Phys. Rev. B 90, 075202), on each method's anharmonic curves. All take HSE06's electron–phonon coupling with the bands within 26 meV of the edge, uncorrected for the cell's charge, and a point charge's Sommerfeld factor at HSE06's harmonic mean mass. That analysis is by our own code. There is no spin–orbit coupling, dispersion term, vibrational entropy or narrowing of the gap by vibrations.", "lab_check": {"result": "This kind missed most of the marks that were set before it was compared with measurements. Only its levels passed. The figures are HSE06's, mostly for Si, Ge and GaN, and no gate oxide or silicon nitride was checked.", "levels": "Passed in HSE06 and DD-r²SCAN, and missed in the other two. 55 of 57 were found, and missed by 0.13 eV on average (10% of the gap), and by up to 0.67. DD-r²SCAN's missed by 0.13, HISS's by 0.18 and r²SCAN's by 0.28. Differences within a host missed by 0.14 eV, which is 90% of their mean size, though those over 0.2 eV had the right sign in 93% of pairs. The only three in oxides (Ga₂O₃ and ZnO) were all about 0.4 eV too shallow (34 to 71% of their depth). HSE06's gaps of GaN and AlN are 8% too narrow, and the other hybrids' 5 to 16% too wide. Oxides' gaps may be further off.", "relaxation_energies": "Missed. 20 were too large by 0.17 eV on average (53% of the measured mean), as an offset and not a factor, and the other hybrids' were larger still. In GaN about 0.07 eV of that comes from how the measured ones are defined. Changes within a host were good to 28%, and those over 0.1 eV had the right sign in 96% of pairs. Ten phonon energies were 37% too low, largely as they leave out the ions beyond the cell.", "light": "Missed. All 16 energies were too low, by 0.45 eV on average (17%; DD-r²SCAN's missed by 12% and HISS's by 11%) and by up to 1.3 in ZnO, though changes over 0.2 eV within a host all had the right sign. Ten widths in GaN were within 11% on average, but their order was unreliable.", "cross_sections": "Missed badly. 30 of 44 got a value. The 16 that release under three times their relaxation energy were off by a median factor of 10, and by up to 10⁵. The other 14 were off by a median factor of about 6,000, and by up to 10¹⁰ or more, nearly all too low, as were all 7 at attractive centres.", "barriers": "Missed. The cross-sections' own had a value for only 11, which missed by 0.02 eV on average, or as much as their size. Of the 16 classical barriers on the curves, 8 were under 0.1 eV, and the rest were 0.12 to 2.3 eV. So a high barrier or a small cross-section here doesn't show that the real capture is slow."}, "known_error": "A random sample, of 69 levels of 25 defects, was repeated in HSE06 in a cell about twice as large, at one k-point. In gaps over 2 eV the levels moved by 0.3% of the gap on average, the relaxation energies by 1.5% of their mean and the barriers by 5% of theirs. In narrower gaps those were 1.3%, 7% and 27%, the last mostly in a few cases. Cross-sections typically moved under twofold, but at worst by over 10⁵ (in Ge). By the later, fuller set of those repeats, about one in nine distances between the minima, and one in seven Huang–Rhys factors, moved by 10% or more. Searching 26 crossings in all coordinates changed their barriers by about 20% of their mean, and lowered 5 by over 0.1 eV. In a small cell, VASP's HSE06 repeated 172 sums of the two relaxation energies to 0.3% of their mean in the wider gaps, and to 0.5% in the narrower. In one more it ended in another electronic state, and was 55% higher. A barrier that rests on an extended curve is rough. Searching 61 defects again, with three times the random moves, found a lower state at 7 of their 183 stable charges (4%).", "definitions": "Q is the mass-weighted distance along the straight line from the higher charge's minimum (x = 0) to the lower's (x = 1). A charge's relaxation energy is its energy at the other's structure above its own minimum. Its phonon energy is from the cell's curvature along Q about that minimum, and its Huang–Rhys factor counts the phonons in its relaxation. A barrier on the curves is the least classical energy at which the two states meet, with the carrier at its band's edge. Tunnelling or a crossing off the line can make a real activation energy far lower, and a repulsive centre's field adds to it. Marcus's is (released − λ)²/4λ, for the mean relaxation energy λ, where the two are within twofold. A capture is inverted if it releases more than the final charge's relaxation energy. Light's energies are vertical ones, between the level and that band's edge. They're given where they lie in the gap and both charges keep the carrier on the defect, and don't show that it glows. A width is at half height, for a Gaussian. It takes one vibration along the line for all those in the cell, and so is narrower than they would give wherever soft and stiff ones both take part. A cross-section is for direct capture by many phonons alone, into one final structure, and is the coefficient over √(3kT/m), with the density-of-states mass. It leaves out capture through excited or hydrogen-like states, other vibrations, Auger capture and light, so a real one can be far larger. The carrier is taken to be in its band, though many oxides trap holes by themselves. A host's atom between the sites, with an empty site beside it, has sometimes just swung aside by about 1 Å, with its bonds whole. A small v is a vacancy.", "notes_with_values_in_HSE06_unless_they_name_another_method": ["Some of these results are doubtful; see the notes after them."], "band_gap_eV": {"HSE06": 8.11, "DD-r²SCAN": 10.15, "HISS": 9.45, "r²SCAN": 7.15}, "level_above_valence_band_eV": {"HSE06": 0.96, "DD-r²SCAN": 2.05, "HISS": 1.49, "r²SCAN": 0.38}, "distance_between_the_minima_u½Å": {"HSE06": 1.65, "DD-r²SCAN": 1.76, "HISS": 1.75, "r²SCAN": 0.76}, "longest_move_of_an_atom_Å": {"HSE06": 0.17, "DD-r²SCAN": 0.2, "HISS": 0.19, "r²SCAN": 0.06}, "part_of_each_relaxation_energy_from_ions_beyond_the_cell_eV": 0.39, "states": [{"charge": 1, "net_spin_μB": 1, "structure_in_HSE06": "One C lies 0.81 Å from a 6-fold site of Al, with 3 O at 1.27 to 1.30 Å. One Zn lies on a 6-fold site of Al, with 6 O at 1.92 to 2.16 Å. Those two atoms are 2.96 Å apart.", "relaxation_is_a_rough_one_from_an_extended_curve_in": "HISS", "relaxation_energy_eV": {"HSE06": 1.05, "DD-r²SCAN": 1.6, "HISS": 1.61, "r²SCAN": 0.55}, "phonon_energy_meV": {"HSE06": 55, "DD-r²SCAN": 58, "HISS": 58, "r²SCAN": 49}, "Huang_Rhys_factor": {"HSE06": 16.0, "DD-r²SCAN": 24.0, "HISS": 25.0, "r²SCAN": 6.9}}, {"charge": 0, "net_spin_μB": 0, "structure_in_HSE06": "One C lies 0.85 Å from a 6-fold site of Al, with 3 O at 1.27 to 1.31 Å. One Zn lies on a 6-fold site of Al, with 6 O at 1.91 to 2.18 Å. Those two atoms are 2.94 Å apart.", "relaxation_energy_eV": {"HSE06": 1.54, "DD-r²SCAN": 1.72, "HISS": 1.72, "r²SCAN": 0.59}, "phonon_energy_meV": {"HSE06": 61, "DD-r²SCAN": 63, "HISS": 63, "r²SCAN": 52}, "Huang_Rhys_factor": {"HSE06": 22.0, "DD-r²SCAN": 25.0, "HISS": 25.0, "r²SCAN": 7.3}}], "electron_capture": {"reaction": "C_Al–Zn_Al(+1) + e⁻ → C_Al–Zn_Al(0)", "centre": "attractive", "energy_released_eV": {"HSE06": 7.15, "DD-r²SCAN": 8.1, "HISS": 7.95, "r²SCAN": 6.77}, "barrier_on_the_curves_eV": {"HSE06": "over 2.5", "DD-r²SCAN": "over 2.5", "HISS": "over 2.5", "r²SCAN": "over 2.5"}, "Marcus's_barrier_eV": {"HSE06": "over 2.5", "DD-r²SCAN": "over 2.5", "HISS": "over 2.5", "r²SCAN": "over 2.5"}, "emitted_light_eV": {"HSE06": 5.61, "DD-r²SCAN": 6.37, "HISS": 6.23, "r²SCAN": 6.19}, "its_width_at_0_K_eV": {"HSE06": 0.79, "DD-r²SCAN": 0.82, "HISS": 0.82, "r²SCAN": 0.54}, "absorbed_light_that_frees_the_carrier_eV": {"DD-r²SCAN": 9.69}, "doubts_on_the_cross_section": "In HSE06 the capture releases over three times its relaxation energy, where one vibration gives far too little, and other routes usually take over. The coupling along the line is very weak, as it is where symmetry forbids it, so other vibrations, or a band just past the edge, may carry the capture. An attractive centre often captures much faster through its hydrogen-like states.", "direct_multiphonon_cross_section_at_300_K_cm²": {"HSE06": "under 1e-24", "DD-r²SCAN": "under 1e-24", "HISS": "under 1e-24", "r²SCAN": "under 1e-24"}, "in_HSE06": {"coupling_eV_per_u½Å": 0.003, "coupling_taken_at": "C_Al–Zn_Al(+1)", "Sommerfeld_factor_at_300_K": 10.0}}, "hole_capture": {"reaction": "C_Al–Zn_Al(0) + h⁺ → C_Al–Zn_Al(+1)", "centre": "neutral", "energy_released_eV": {"HSE06": 0.96, "DD-r²SCAN": 2.05, "HISS": 1.49, "r²SCAN": 0.38}, "barrier_rests_on_an_extended_curve_in": "HSE06, DD-r²SCAN and HISS", "barrier_on_the_curves_eV": {"HSE06": 0.01, "DD-r²SCAN": 0.04, "HISS": 0.0, "r²SCAN": 0.01}, "Marcus's_barrier_eV": {"HSE06": 0.02, "DD-r²SCAN": 0.02, "HISS": 0.0, "r²SCAN": 0.02}, "emitted_light_eV": {"DD-r²SCAN": 0.46}, "absorbed_light_that_frees_the_carrier_eV": {"HSE06": 2.51, "DD-r²SCAN": 3.78, "HISS": 3.22, "r²SCAN": 0.96}, "direct_multiphonon_cross_section_at_300_K_cm²": {"HSE06": 2.5e-15, "DD-r²SCAN": 1.6e-15, "HISS": 3e-15, "r²SCAN": 6.9e-16}, "its_range_among_the_hybrids_in_decades": 0.3, "in_HSE06": {"coupling_eV_per_u½Å": 0.022, "coupling_taken_at": "C_Al–Zn_Al(+1)", "Sommerfeld_factor_at_300_K": 1.0, "coefficient_at_300_K_cm³_per_s": 2e-08, "cross_section_cm²": {"150 K": 3.6e-15, "450 K": 1.9e-15}, "its_activation_energy_near_300_K_eV": -0.02}}, "agreement_between_methods": {"the_level_lies": {"in the gap's lower half": "HSE06, DD-r²SCAN, HISS and r²SCAN"}, "the_lower_barrier_on_the_curves_is": {"the hole's": "HSE06, DD-r²SCAN, HISS and r²SCAN"}, "the_electron's_capture_is": {"inverted": "HSE06, DD-r²SCAN, HISS and r²SCAN"}, "the_hole's_capture_is": {"not inverted": "HSE06, HISS and r²SCAN", "inverted": "DD-r²SCAN"}, "range_of_λ_among_the_hybrids_as_percent_of_its_mean": 24}, "atoms_in_HSE06": {"orbital_that_takes_the_carrier": "By Löwdin's projections at x = 0.5 and one k-point, which can make like atoms differ, it has 65% on O11 (mostly p) and 14% on O14 (mostly p), and 18% on the half of the atoms that is furthest from the defect.", "bonds_and_near_distances_that_change_most_Å_from_+1_to_0": ["O11–Al3 2.025 → 1.869", "O12–Al2 1.912 → 2.058", "O11–Al2 1.898 → 1.766", "O1–Al1 2.442 → 2.322", "Al3–O13 1.863 → 1.960", "Al4–O15 1.871 → 1.961"], "columns": "atom | place at x = 0, in Å from the defect's middle | move to x = 1, in Å | moments at x = 0 and 1, in μB | Bader charges likewise", "nearest_atoms": ["C1 | 1.24 -0.72 -0.39 | 0.01 0.02 0.04 | 0.00 0.00 | 2.40 2.40", "Zn1 | -1.24 0.72 0.39 | 0.00 -0.01 -0.02 | 0.00 0.00 | 1.39 1.39", "O1 | 0.63 0.39 -0.48 | 0.03 0.04 0.10 | 0.01 0.00 | -1.35 -1.36", "O2 | 0.56 -1.82 -0.33 | 0.01 0.03 0.03 | 0.00 0.00 | -1.41 -1.41", "O3 | 2.54 -0.73 -0.30 | 0.02 0.01 0.01 | 0.00 0.00 | -1.43 -1.43", "O4 | -2.20 2.18 -0.39 | 0.00 0.00 0.00 | 0.00 0.00 | -1.63 -1.63", "O5 | -1.93 -0.92 -0.41 | -0.01 0.01 0.01 | 0.01 0.00 | -1.64 -1.64", "O6 | -2.72 0.72 1.90 | 0.00 0.00 0.00 | 0.00 0.00 | -1.67 -1.67", "O7 | -0.41 1.99 1.87 | 0.00 0.00 0.00 | 0.00 0.00 | -1.66 -1.67", "O8 | -0.45 -0.63 1.89 | -0.01 -0.01 0.01 | 0.00 0.00 | -1.67 -1.68", "O9 | 1.95 -1.97 -2.64 | 0.02 -0.02 0.01 | 0.01 0.00 | -1.70 -1.70", "O10 | 1.93 0.67 -2.67 | 0.02 0.01 0.03 | 0.01 0.00 | -1.69 -1.70", "O11 | -0.46 -0.73 -2.70 | 0.07 0.04 0.06 | 0.72 0.00 | -1.06 -1.70", "Al1 | 1.21 2.18 1.08 | 0.00 -0.02 -0.01 | 0.00 0.00 | 2.58 2.58", "Al2 | -1.33 -2.09 -1.71 | 0.08 0.12 -0.09 | 0.01 0.00 | 2.58 2.58", "Al3 | 1.25 -0.66 -3.78 | -0.08 0.00 0.10 | 0.01 0.00 | 2.59 2.59", "Al4 | -1.26 0.80 -3.41 | 0.05 -0.10 0.03 | 0.01 0.00 | 2.59 2.59", "O12 | -1.86 -3.31 -0.33 | 0.01 0.02 0.00 | 0.00 0.00 | -1.72 -1.72", "O13 | 2.85 -0.54 -4.72 | -0.02 0.00 0.02 | 0.00 0.00 | -1.72 -1.72", "O14 | -1.94 -0.57 -4.65 | -0.05 0.02 -0.08 | 0.13 0.00 | -1.63 -1.73", "O15 | -1.94 1.99 -4.68 | -0.01 -0.01 0.01 | 0.00 0.00 | -1.73 -1.73"]}, "curves_in_HSE06": {"columns": "x | Q in u½Å | the cell's energy in eV above its own minimum, of C_Al–Zn_Al(+1) | of C_Al–Zn_Al(0). Brackets mark a point that the curve leaves out, as one charge's electrons are changing their state there or before it, and a dash one that wasn't obtained.", "points": ["-1.58 | -2.62 | 2.609 | 7.310", "-1.17 | -1.93 | 1.405 | 5.200", "-0.77 | -1.28 | 0.605 | 3.506", "-0.38 | -0.63 | 0.146 | 2.162", "0.00 | 0.00 | 0.000 | 1.149", "0.25 | 0.41 | 0.060 | 0.654", "0.50 | 0.83 | 0.234 | 0.295", "0.75 | 1.24 | 0.485 | 0.075", "1.00 | 1.65 | (0.657) | 0.000", "1.34 | 2.22 | (0.865) | 0.147", "1.69 | 2.79 | (1.353) | 0.610", "2.04 | 3.36 | (2.163) | 1.412", "2.39 | 3.95 | (3.366) | 2.614"]}, "host_crystal": {"primitive_cell_Å": ["-4.7596 0.0000 0.0000", "2.3798 -4.1219 0.0000", "-2.3798 1.3740 4.3321"], "supercell_matrix": [[-2, -3, -1], [0, 2, -1], [3, 0, -1]], "nearest_image_Å": 12.7, "means_over_directions_in_r²SCAN": {"optical_permittivity": 3.1, "static_permittivity": 10.1, "mean_longitudinal_optical_phonon_meV": 108}, "masses_of_one_band_and_valley_in_HSE06": {"electron": {"density_of_states": 0.38, "harmonic_mean": 0.38}, "hole": {"density_of_states": 2.1, "harmonic_mean": 0.9}}}, "notes_on_the_results": {"notes_with_values_in_HSE06_unless_they_name_another_method": ["This C_Al–Zn_Al(+1) lies 0.13 eV above the lowest that was found at that charge, and so is metastable. The level between the two charges' lowest states is at 1.08 eV from the valence band's edge.", "In HSE06 the carrier changes its orbital on the defect between the minima. The curves keep to one orbital, so barriers beyond that change are less sure."]}, "run_times": ["HSE06 relaxation and search for lower electronic states in our DFT code, 4 runs (190 atoms): 18 to 40 s each on one H100.", "HSE06 in our DFT code: both charges' relaxations, the points of both curves, and the searches for lower electronic states (190 atoms): 179 s on one H100.", "HSE06 relaxation of the perfect supercell, and band edges in the primitive cell, in our DFT code (190 atoms): 22 s on one H200.", "HSE06 electron–phonon couplings with the band edges in our DFT code (190 atoms): 109 s on one H100.", "DD-r²SCAN in our DFT code: both charges' relaxations, the points of both curves, and the searches for lower electronic states (190 atoms): 222 s on one H100.", "DD-r²SCAN relaxation of the perfect supercell, and band edges in the primitive cell, in our DFT code (190 atoms): 14 s on one H200.", "HISS in our DFT code: both charges' relaxations, the points of both curves, and the searches for lower electronic states (190 atoms): 264 s on one H100.", "HISS relaxation of the perfect supercell, and band edges in the primitive cell, in our DFT code (190 atoms): 28 s on one H200.", "r²SCAN in our DFT code: both charges' relaxations, the points of both curves, and the searches for lower electronic states (190 atoms): 723 s on 32 vCPUs (AMD EPYC 9755).", "r²SCAN relaxation of the perfect supercell, and band edges in the primitive cell, in our DFT code (190 atoms): 12 s on 32 vCPUs (AMD EPYC)."]}